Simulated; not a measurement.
{"formula": "Mg3Co2In7", "space_group": "C2/c", "property": "relaxed structure and formation energy", "method": {"name": "r²SCAN", "program": "dft", "known_error": "On magnetic metals in our tests, it missed measured formation enthalpies by 0.08 eV per atom and volumes by 2% on average. Its competing phases and elements may have used any of our builds. Put on one zero, their energies agreed within 0.13 meV per atom in nine of ten, but about one magnetic run in fifty ended in another state."}, "notes": ["A learned potential took the relaxation's first steps, and DFT finished it. No distortion of lower symmetry was looked for, except any that an order of spins or orbitals brings, so the crystal may be unstable against one.", "The hull is built from a list of measured and predicted phases of these elements, in the same method. Most of those were relaxed by a learned potential and then loosely by DFT, which in a few left the potential's cell as it was.", "In our tests the cohesive energies of 22 transition metals missed by 0.4 eV per atom on average, and a compound carries its elements' errors in proportion.", "The states at the Fermi level are averaged over about 0.1 eV.", "A label such as Mg1 counts that element's sites, in the structure's order.", "The formation energy is relative to hcp Mg, ferromagnetic fcc Co (lower in r²SCAN than its usual form) and tetragonal In.", "Our list of phases has no other structure of this formula, so none was compared.", "r²SCAN puts the magnetic metals Cr, Fe and Co too low in energy beside many of their compounds, so one that has been made can seem unstable, most of all where that element is among its competing phases. In our tests, the formation energies of CoSb, Co₂P, Zr₂Co, HfCo₂, FeGe, FeSi and Cr₃Si lay about 0.1 to 0.2 eV per atom above measured ones, but those of Pt's alloys with Cr or Fe (CrPt₃, FePt, FePt₃ and Fe₃Pt) lay about as far below.", "r²SCAN can give a metal moments that are too large, or that the real one lacks, and can choose the wrong order."], "structure": {"cell": {"a": 9.826, "b": 10.256, "c": 10.136, "beta": 91.39}, "sites": [["Mg", "4e", 0, 0.1857, 0.25], ["Mg", "8f", 0.2052, 0.446, 0.3024], ["Co", "8f", 0.2441, 0.2706, 0.8514], ["In", "4e", 0, 0.7709, 0.25], ["In", "8f", 0.0696, 0.3755, 0.023], ["In", "8f", 0.1206, 0.0756, 0.9835], ["In", "8f", 0.2346, 0.3373, 0.6057]], "relaxed_in": "r²SCAN", "before_relaxation": {"source": "a guess, made by putting other elements into another crystal's structure, and relaxing or resizing it with learned potentials", "space_group": "C2/c", "cell": {"a": 9.807, "b": 10.181, "c": 10.186, "beta": 90.97}, "sites": [["Mg", "4e", 0, 0.1861, 0.25], ["Mg", "8f", 0.2075, 0.4479, 0.3008], ["Co", "8f", 0.2446, 0.2709, 0.8533], ["In", "4e", 0, 0.7684, 0.25], ["In", "8f", 0.0689, 0.3751, 0.0233], ["In", "8f", 0.122, 0.0749, 0.9818], ["In", "8f", 0.2364, 0.335, 0.6072]]}}, "values": {"formation_energy_eV_per_atom": -0.047, "energy_above_hull_meV_per_atom": 36, "cohesive_energy_eV_per_atom": 2.66, "band_gap_eV": 0.0, "states_at_fermi_level_per_eV_per_atom": 0.35, "unenhanced_sommerfeld_coefficient_mJ_per_K2_per_mol_of_atoms": 0.83, "density_g_per_cm3": 6.47, "volume_Å3_per_atom": 21.27, "magnetic_order": "ferromagnetic", "kind_of_order_is_decided_in_this_method": true, "net_moment_μB_per_formula_unit": 1.25, "dimensions_of_bonding": 3, "is_polar": false, "nearest_neighbours_Å": {"Co–In": 2.58, "Mg–Co": 2.77}, "neighbours": {"Mg1": "2 Co at 2.78 Å, 6 In (2 at 2.97, 2 at 3.10 and 2 at 3.18 Å) and 2 Mg at 3.38 Å", "Mg2": "2 Co at 2.77 and 2.97 Å, 9 In at 3.00 to 3.46 Å and 1 Mg at 3.38 Å", "Co": "6 In at 2.58 to 2.71 Å, 3 Mg (1 at 2.77, 1 at 2.78 and 1 at 2.97 Å) and 1 Co at 3.04 Å", "In1": "2 Co at 2.62 Å (161° apart), 6 In (2 at 2.98, 2 at 3.06 and 2 at 3.21 Å) and 2 Mg at 3.46 Å", "In2": "2 Co at 2.67 and 2.70 Å, 6 In at 2.93 to 3.46 Å and 4 Mg at 3.10 to 3.34 Å", "In3": "2 Co at 2.64 and 2.71 Å, 5 In at 2.86 to 3.14 Å and 3 Mg (1 at 3.04, 1 at 3.18 and 1 at 3.41 Å)", "In4": "1 Co at 2.58 Å, 5 In at 2.81 to 3.46 Å and 4 Mg at 2.97 to 3.28 Å"}, "lowest_mixture_of_other_formulas": [{"formula": "MgCo2In5", "space_group": "P4_2/m", "share_of_atoms": 0.545, "formation_energy_eV_per_atom": -0.057, "structure_is_by_analogy": true}, {"formula": "Mg3In4", "space_group": "Cmmm", "share_of_atoms": 0.424, "formation_energy_eV_per_atom": -0.123, "structure_is_by_analogy": true}, {"formula": "Co", "share_of_atoms": 0.03}], "energy_above_that_mixture_meV_per_atom": 36}, "notes_on_the_results": {"notes": ["The relaxed crystal is itself among the listed phases, one built by analogy with a form of Mg₃Co₂Ga₇."]}, "run_times": {"relaxation_and_ground_state": ["The learned potential PET-OMat, first guess at the structure, which DFT may not use (24 atoms): 9 s on 4 vCPUs (AMD EPYC).", "r²SCAN single point, 15 runs: from 20 s (24 atoms, 72 k-points, light settings) to 2.6 min (48 atoms, 32 k-points, spin-polarised, light settings) on 16 vCPUs (Intel Xeon), summing to 18 min.", "r²SCAN relaxation, 3 runs (spin-polarised): from 88 s (24 atoms, 72 k-points, 7 steps) to 5.8 min (24 atoms, 192 k-points, 6 steps) on 16 vCPUs (Intel Xeon), summing to 11 min.", "r²SCAN single point (24 atoms, 72 k-points, spin-polarised, light settings): 6.0 min on 16 vCPUs (Intel Xeon).", "r²SCAN single point with band energies (24 atoms, 192 k-points, bands at 161 k-points, spin-polarised): 2.9 min on 16 vCPUs (Intel Xeon).", "Together these used 10 vCPU-hours."]}}